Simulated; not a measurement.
{"material": "P4/nmm BiOCl(001) on Pm-3m FeCo(110)", "what": "A dielectric film's permittivity, and the inverse capacitance of its ideal interface, calculated in r²SCAN+rVV10", "check_against_measurements": "The interface capacitance from this method failed its check against measurements, so it is only an ideal, abrupt interface's and shouldn't be taken for a real device's. On six measured capacitors it did worse than guessing, being about 60 m²/F too low for two of amorphous Al₂O₃, for which sapphire stood in, and from 7 too low to 9 too high for the others. The permittivities were far better than guessing, but also missed the bars that were set beforehand: the static one through a few crystals with soft modes, and the electronic one narrowly.", "cell": {"method": "Both lattices are from r²SCAN+rVV10 in VASP, and the electrode is strained to fit the film. This is the pair's smallest fit, whose faces needn't be those that would grow. The learned potential PET-MAD, with D3's dispersion, relaxed 32 placings and chose the endings and how the two lie. The potential has no spin, so it held the electrode rigid, with stand-ins for any Fe or Co. r²SCAN+rVV10 in our DFT code then relaxed the stack to 0.01 eV/Å, within any symmetry that it nearly had, and with the electrode's last 3 Å held where that potential left it. In DFT the electrode started as a ferromagnet. It wasn't searched for unstable modes, and nothing tests whether the two would react.", "film": {"bulk_lattice_lengths_A": [3.893, 3.893, 7.352], "atoms": 90, "thickness_between_outer_atoms_A": 34.8, "plane_at_the_interface_before_relaxing": "3 Cl"}, "electrode": {"bulk_lattice_lengths_A": [2.828, 2.828, 2.828], "atoms": 40, "thickness_between_outer_atoms_A": 8.1, "plane_at_the_interface_before_relaxing": "4 Fe and 4 Co", "strain_in_the_plane": "+3.2% and −2.7%"}, "shortest_distance_across": "2.51 Å, from the electrode's Fe to the film's Cl"}, "with_frozen_ions": {"method": "r²SCAN+rVV10, with electrons and then holes drawn in by a charged sheet over the film. The ions are frozen.", "program": "our DFT code", "no_value": "The gate changed the filling of the film's own levels by more than our limit, which is 2% of the added carriers, with both electrons and holes. That says nothing of a real stack's leakage, since this functional's gaps are too narrow and the levels may belong to the film's cut faces."}, "bulk_crystal": {"method": "The dielectric response of the film's bulk crystal in r²SCAN+rVV10, along the film's normal, at 0 K and in a fixed cell", "program": "our DFT code", "known_error": "Against measurements, the electronic value was 5% too high on average (41 crystals). The static one was a median of 5% off (43), but up to 60% too high where a mode is soft, and over three times too high in rutile.", "pressure_at_this_lattice_GPa": -0.1, "static_permittivity": 11.8, "electronic_permittivity": 4.77}, "structure": {"about": "As relaxed above. The first 90 atoms are the film's.", "cell_in_the_plane_A": [[3.893, 0.0], [0.0, 11.679]], "symbols": "Cl Bi O O Bi Cl Cl Bi O O Bi Cl Cl Bi O O Bi Cl Cl Bi O O Bi Cl Cl Bi O O Bi Cl Cl Bi O O Bi Cl Cl Bi O O Bi Cl Cl Bi O O Bi Cl Cl Bi O O Bi Cl Cl Bi O O Bi Cl Cl Bi O O Bi Cl Cl Bi O O Bi Cl Cl Bi O O Bi Cl Cl Bi O O Bi Cl Cl Bi O O Bi Cl Fe Co Fe Co Fe Co Fe Co Fe Co Fe Co Fe Co Fe Co Fe Co Fe Co Fe Co Fe Co Fe Co Fe Co Fe Co Fe Co Fe Co Fe Co Fe Co Fe Co", "positions_A": "1.94 0.00 51.18; 3.89 1.95 49.81; 3.89 0.00 48.56; 1.94 1.95 48.56; 1.94 0.00 47.31; -0.01 1.95 45.98; 1.94 0.00 43.78; -0.01 1.95 42.45; -0.01 0.00 41.19; 1.94 1.95 41.19; 1.94 0.00 39.95; -0.01 1.95 38.61; 1.94 0.00 36.41; -0.01 1.95 35.08; -0.01 0.00 33.83; 1.94 1.95 33.83; 1.94 0.00 32.58; -0.01 1.95 31.24; 1.94 0.00 29.04; -0.01 1.95 27.72; -0.01 0.00 26.46; 1.94 1.95 26.46; 1.94 0.00 25.22; -0.01 1.96 23.87; 1.94 0.00 21.69; 3.89 1.95 20.38; 3.89 0.00 19.14; 1.94 1.96 19.11; 1.94 0.00 17.88; 3.89 1.88 16.53; 1.94 3.90 51.18; 3.89 5.84 49.81; 3.89 3.90 48.56; 1.94 5.84 48.56; 1.94 3.90 47.31; -0.01 5.84 45.98; 1.94 3.90 43.78; -0.01 5.84 42.45; -0.01 3.90 41.19; 1.94 5.84 41.19; 1.94 3.90 39.95; -0.01 5.84 38.61; 1.94 3.90 36.41; -0.01 5.84 35.08; -0.01 3.90 33.83; 1.94 5.84 33.83; 1.94 3.90 32.58; -0.01 5.84 31.24; 1.94 3.90 29.04; -0.01 5.84 27.72; -0.01 3.90 26.47; 1.94 5.84 26.47; 1.94 3.90 25.22; -0.01 5.84 23.87; 1.94 3.92 21.66; 3.89 5.84 20.35; -0.01 3.90 19.08; 1.94 5.84 19.08; 1.94 3.89 17.87; -0.01 5.84 16.42; 1.94 7.79 51.18; 3.89 9.74 49.81; 3.89 7.79 48.56; 1.94 9.74 48.56; 1.94 7.79 47.31; -0.01 9.74 45.98; 1.94 7.79 43.78; -0.01 9.74 42.45; -0.01 7.79 41.19; 1.94 9.74 41.19; 1.94 7.79 39.95; -0.01 9.74 38.61; 1.94 7.79 36.41; -0.01 9.74 35.08; -0.01 7.79 33.83; 1.94 9.74 33.83; 1.94 7.79 32.58; -0.01 9.74 31.24; 1.94 7.79 29.04; -0.01 9.74 27.72; -0.01 7.79 26.47; 1.94 9.74 26.46; 1.94 7.79 25.22; -0.01 9.73 23.87; 1.94 7.77 21.66; 3.89 9.74 20.38; 3.89 7.79 19.08; 1.94 9.72 19.11; 1.94 7.80 17.87; 3.89 9.81 16.53; 3.89 4.38 6.00; 1.94 5.84 6.00; 1.94 4.38 7.99; 3.89 5.84 7.99; 3.89 4.38 9.98; 1.94 5.84 9.97; 1.94 4.38 11.96; 3.89 5.84 11.95; 3.89 4.38 13.97; 1.94 5.84 13.82; 3.89 7.30 6.00; 1.94 8.76 6.00; 1.94 7.30 7.99; 3.89 8.76 7.99; 3.89 7.31 9.98; 1.94 8.77 9.98; 1.94 7.31 11.96; 3.89 8.77 11.97; 3.89 7.30 13.97; 1.94 8.74 13.84; 3.89 10.22 6.00; 1.94 0.00 6.00; 1.94 10.22 7.99; 3.89 0.00 7.99; 3.89 10.23 10.00; 1.94 0.00 9.98; 1.94 10.23 11.99; 3.89 0.00 11.99; 3.89 10.21 14.06; 1.94 0.00 13.85; 3.89 1.46 6.00; 1.94 2.92 6.00; 1.94 1.46 7.99; 3.89 2.92 7.99; 3.89 1.46 10.00; 1.94 2.92 9.98; 1.94 1.46 11.99; 3.89 2.92 11.97; 3.89 1.48 14.06; 1.94 2.95 13.84"}, "run_times": ["structure search with the learned potential PET-MAD and D3 (130 atoms): 156 s on 16 vCPUs (Intel Xeon).", "r²SCAN+rVV10 relaxation of the stack in our DFT code (130 atoms): 1,409 s on 16 vCPUs (AMD EPYC).", "r²SCAN+rVV10 gating of the stack with frozen ions in our DFT code, 2 runs (130 atoms): 602 to 1,032 s each on 32 vCPUs (AMD EPYC).", "r²SCAN+rVV10 dielectric response of the bulk crystal in our DFT code (6 atoms): 39 s on 16 vCPUs (AMD EPYC)."]}